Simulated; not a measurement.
{"formula": "CeZnN2", "space_group": "R-3m", "property": "band gap", "method": {"name": "HSE06, without phonons or spin–orbit coupling, but for the values that name the coupling", "program": "dft", "known_error": "In our three tests on gaps that end in an empty f level, HSE06 without spin–orbit coupling lay 0 to 1.1 eV above the measured optical gap."}, "notes": ["HSE06's band edges were sought on its k-mesh, at points where the ground state's bands lie at or near their edges, and where its own levels pointed to a narrower gap. So a place that symmetry doesn't fix is usually taken from those bands, and is only rough.", "Coordinates of k are in the reciprocal axes of the conventional cell."], "structure": {"cell": {"a": 3.698, "c": 17.193}, "sites": [["Ce", "3a", 0, 0, 0], ["Zn", "3b", 0, 0, 0.5], ["N", "6c", 0, 0, 0.395]], "relaxed_in": "r²SCAN", "starting_structure": "a calculated one from the Alexandria database"}, "values": {"band_gap_eV": 2.5, "gap_type": "indirect", "valence_top_at": "zone-boundary point k = (0.5, 0, 0.5)", "conduction_bottom_at": "zone-boundary point k = (0, 0.5, 1)", "least_direct_gap_eV": 2.79, "least_direct_gap_at": "near k = (0.4, 0, 1.05)", "band_gap_with_spin_orbit_eV": 2.42}, "ground_state": {"method": "r²SCAN", "program": "dft", "energy_above_hull_meV_per_atom": 62, "band_gap_eV": 1.53, "magnetic_order": "none"}, "notes_on_the_results": {"notes": ["The gap with spin–orbit coupling is HSE06's, less the 0.08 eV that the coupling takes from the gap in r²SCAN on this structure.", "The remaining notes are on the crystal's structure and ground state.", "The crystal lies 62 meV per atom above another structure of this formula, one from our own calculations in space group P2_1/c."]}, "run_times": {"this_property": ["HSE06 single point with band energies (4 atoms, 196 k-points, bands at 5 k-points): 97 s on 16 vCPUs (Intel Xeon).", "r²SCAN+SOC single point with band energies (4 atoms, 196 k-points, with a search for the band edges over many further k-points): 12 s on 4 vCPUs (Intel Xeon).", "Together these used 27 vCPU-minutes.", "Of these, the runs added for a study of the band edges with spin–orbit coupling (methods run: r²SCAN+SOC) used 48 vCPU-seconds.", "A calculation may also rest on runs that weren't added for it."]}}